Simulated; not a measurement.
{"formula": "ZrB12", "space_group": "Fm-3m", "property": "relaxed structure and ground state", "method": {"name": "BLYP", "program": "dft", "in_general": "The crystal is relaxed with density functional theory in a plane-wave PAW code, using BLYP, a GGA functional, with spin. DFT starts from a learned potential's guess (PET-MAD or PET-OMat) where that lies near the starting structure, and from the starting structure too where the guess goes far. A few collinear magnetic orders are tried wherever a moment survives, and the relaxation keeps the starting symmetry unless such an order lowers it. All this is at 0 K, for perfectly ordered crystals, without zero-point energy, spin–orbit coupling, a Hubbard U or long-range dispersion forces."}, "structure": {"cell": {"a": 7.45}, "sites": [["Zr", "4a", 0, 0, 0], ["B", "48i", 0.5, 0.1698, 0.1698]], "relaxed_in": "BLYP", "starting_structure": "a measured one from the Crystallography Open Database", "before_relaxation": {"space_group": "Fm-3m", "cell": {"a": 7.408}, "sites": [["Zr", "4a", 0, 0, 0], ["B", "48i", 0.5, 0.1698, 0.1698]]}}, "values": {"volume_Å3_per_atom": 7.95, "density_g_per_cm3": 3.55, "formation_energy_eV_per_atom": -0.206, "band_gap_eV": 0.0, "magnetic_order": "none"}, "measured": ["Measured at 293 K: a = 7.408 Å (Zeitschrift für Kristallographie - New Crystal Structures 217, 301, 2002; COD 8100741). The relaxed volume is 1.7% larger. In the measured cell, the relaxed fractional coordinates put every atom within 0.01 Å of its measured place."], "notes_on_the_results": {"notes": ["Relaxed ZrB₁₂: space group Fm-3m, 13 atoms in the primitive cell, 7.95 Å³ per atom, 3.55 g/cm³", "Neighbours: Zr has 24 B at 2.77 Å. B has 5 B (1 at 1.69 and 4 at 1.79 Å) and 2 Zr at 2.77 Å.", "Formation energy: −0.206 eV per atom, from hcp Zr (space group P6_3/mmc) and α-rhombohedral B (space group R-3m).", "Magnetism: no moments survive from a start with parallel spins.", "Band gap (BLYP): none, so it is a metal. The density of states at the Fermi level, averaged over about 0.1 eV, is 0.10 per eV per atom."]}, "run_times": {"this_calculation": ["BLYP single point, 4 runs (13 atoms): from 3 s (7×7×7 k-mesh, light settings) to 5 s (7×7×7 k-mesh, spin-polarised, light settings) on 4 vCPUs (AMD EPYC), summing to 18 s.", "BLYP relaxation (13 atoms, 7×7×7 k-mesh, 6 steps): 6 s on 4 vCPUs (AMD EPYC).", "BLYP single point with band energies (13 atoms, 432 k-points, bands at 83 k-points): 5 s on 4 vCPUs (AMD EPYC).", "Together these used 1.9 vCPU-minutes."]}}